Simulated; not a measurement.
{"formula": "Ir2SnP", "space_group": "P2_1/c", "property": "Mössbauer parameters", "of": {"nucleus": "119Sn"}, "method": {"name": "r²SCAN", "program": "dft", "known_error": "In our tests its isomer shifts missed 27 measured ones by 0.12 mm/s on average, and its splittings were typically a quarter off, and too large for tin(II)."}, "notes": ["The parameters are for atoms at rest. Velocities are for the γ ray of 23.87 keV. The splitting has the sign of eQVzz, for the excited level's tabulated quadrupole moment Q of −132 mb (Stone, IAEA, INDC(NDS)-0833, 2021).", "The isomer shift is against CaSnO₃ or SnO₂, from the density at the nucleus by a straight line that is fitted to the measured shifts of 27 sites. How well it ranks similar crystals hasn't been tested.", "Spin–orbit coupling is left out, which can move the gradients at and beside Ir and Sn. In our tests it moved some heavy elements' by next to nothing, and Bi's in Bi₂Se₃ by over half."], "caution": "The crystal's structure or ground state is in some doubt; see the notes after the results.", "values": {"sites": {"Sn": {"isomer_shift_mm_per_s": 1.61, "quadrupole_splitting_mm_per_s": -1.33, "Vzz_1e21_V_per_m2": 15.9, "asymmetry": 0.15, "Vzz_axis": "at 85° to its shortest bond (to Ir)"}}}, "structure": {"cell": {"a": 7.339, "b": 6.603, "c": 5.58, "beta": 91.08}, "sites": [["Ir", "4e", 0.0888, 0.1882, 0.5574], ["Ir", "4e", 0.3282, 0.7216, -0.0054], ["Sn", "4e", 0.3778, 0.1009, 0.2123], ["P", "4e", 0.1179, 0.5931, 0.2827]], "relaxed_in": "r²SCAN", "starting_structure": "a guess, made by putting other elements into another crystal's structure, and relaxing or resizing it with learned potentials"}, "ground_state": {"method": "r²SCAN", "program": "dft", "energy_above_hull_meV_per_atom": 2, "magnetic_order": "none"}, "notes_on_the_results": {"notes": ["By Löwdin's projections, Sn's valence shell holds 1.43 s and 2.64 p electrons, of which the p orbital along the axis of Vzz holds 0.79 electrons, and the two across it 0.93 each on average. These counts move charge from anions to cations, so they compare only between sites with like neighbours, and to about 0.03 electron. In our tests an imbalance of under 0.2 electron followed the gradient poorly. In a few test crystals an s electron was worth about +3.6 mm/s of shift, and a p electron −0.4.", "The remaining notes are on the crystal's structure and ground state.", "The crystal's relaxation moved far from the starting structure.", "The ground state's bands, in r²SCAN, touch or overlap only slightly, and that functional can close a real gap."]}, "run_times": {"this_property": ["r²SCAN single point with electric field gradients, 2 runs (16 atoms): 19 s (336 k-points) and 50 s (672 k-points) on 16 vCPUs (AMD EPYC).", "r²SCAN single point (16 atoms, 336 k-points): 25 s on 16 vCPUs (Intel Xeon).", "Together these used 25 vCPU-minutes."]}}